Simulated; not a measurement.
{"formula": "HfNi3", "space_group": "P6_3/mmc", "property": "plasma frequency and Fermi velocity", "method": {"name": "r²SCAN", "program": "The DFT code and BoltzTraP2 26.3.1", "known_error": "In our tests on 28 metals, its plasma frequencies missed the measured ones by 13% in the median and were mostly too high, most of all in the magnets Fe and FeSn, at 1.7 and 2.6 times the measured."}, "notes": ["BoltzTraP2 interpolated the bands from 432 irreducible k-points. The sums over the Fermi surface are at 300 K, without spin–orbit coupling. The plasma frequency is Drude's, unscreened. All electrons are taken to have one mean free path λ, which isn't calculated. Correlations that make electrons heavier are left out.", "The remaining notes are on the crystal's structure and ground state.", "A crystal with this formula and space group has been made, but this one began from another, predicted structure, and needn't have the same arrangement of atoms."], "structure": {"cell": {"a": 5.234, "c": 4.244}, "sites": [["Hf", "2c", "1/3", "2/3", 0.25], ["Ni", "6h", 0.8438, 0.6876, 0.25]], "relaxed_in": "r²SCAN", "starting_structure": "a calculated one from the Materials Project"}, "values": {"plasma_frequency_eV": 2.46, "rms_fermi_velocity_1e5_m_per_s": 3.01, "resistivity_times_mean_free_path_1e-16_ohm_m2": 33.8, "lowest_plasma_frequency_eV": 2.17, "highest_plasma_frequency_eV": 2.95, "resistivity_times_mean_free_path_along_best_axis_1e-16_ohm_m2": 19.6, "resistivity_times_mean_free_path_along_worst_axis_1e-16_ohm_m2": 52.8}, "ground_state": {"method": "r²SCAN", "program": "dft", "energy_above_hull_meV_per_atom": 11, "magnetic_order": "none"}, "notes_on_the_results": {"notes": ["The plasma frequency is 2.17 eV in the ab plane and 2.95 along c, with a root mean square of 2.46. On their own k-mesh, these sums have 0.32 states per eV and atom at the Fermi level.", "The resistivity times λ is 52.8 × 10⁻¹⁶ Ω m² in the ab plane and 19.6 along c, with a harmonic mean of 33.8.", "The remaining notes are on the crystal's structure and ground state.", "The crystal lies 11 meV per atom above another structure of this formula, in space group P6_3/mmc too but with its atoms arranged differently."]}, "run_times": {"this_property": ["r²SCAN single point with band energies, 2 runs (8 atoms, 576 k-points): 20 s (bands at 72 k-points) and 33 s (bands at 189 k-points) on 4 vCPUs (Intel Xeon).", "r²SCAN single point with band energies, 3 runs (8 atoms, 576 k-points): from 7 s to 29 s (both of those: bands at 320 k-points) on 16 vCPUs, summing to 46 s.", "BoltzTraP2, band interpolation and Boltzmann transport, 3 runs (8 atoms, 7 bands): from 4 s (72 irreducible k-points) to 7 s (432 irreducible k-points) on 4 vCPUs (Intel Xeon), summing to 17 s.", "Together these used 17 vCPU-minutes."]}}